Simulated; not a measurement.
{"formula": "AgHfSi2O7", "space_group": "C2", "property": "Bader charges", "method": {"name": "r²SCAN, with Bader's analysis of the density", "program": "our DFT code", "known_error": "In our tests on over 100 crystals, our DFT code's and VASP's mean charges of an element differed by 0.01 e in the median, and by about 0.3 e at most, in perchlorates, where our DFT code's match a calculation with all the electrons."}, "notes": ["Sites are numbered by element in the order of the structure's list, and are given only where an element's atoms differ by 0.05 e or more.", "A Bader charge is not an oxidation state: in a salt it's usually smaller, and in an alloy it also counts how the atoms share the space.", "Our own script averages the atoms' charges, and gives any maximum of the density on a bond between two like atoms of a non-metal or metalloid to those atoms.", "The values leave out spin–orbit coupling.", "The remaining notes are on the crystal's structure and ground state.", "r²SCAN can choose the wrong magnetic order, or give one to a crystal that really has none."], "caution": "The crystal's structure or ground state is in some doubt; see the notes after the results.", "structure": {"cell": {"a": 6.818, "b": 8.541, "c": 4.752, "beta": 103.63}, "sites": [["Ag", "2a", 0, 0, 0], ["Hf", "2a", 0, 0.617, 0], ["Si", "4c", 0.204, 0.2898, 0.414], ["O", "2b", 0, 0.229, 0.5], ["O", "4c", 0.1215, 0.8006, 0.2857], ["O", "4c", 0.1699, 0.4562, 0.2519], ["O", "4c", 0.2444, 0.6532, 0.8011]], "relaxed_in": "r²SCAN", "starting_structure": "a calculated one from the Open Quantum Materials Database"}, "values": {"mean_charges_e": {"Ag": 1.09, "Hf": 2.8, "Si": 3.33, "O": -1.51}, "charges_of_unlike_sites_e": {"O1": -1.69, "O2": -1.46, "O3": -1.53, "O4": -1.44}, "mean_basin_volumes_Å3": {"Ag": 16.1, "Hf": 10.0, "Si": 2.8, "O": 14.7}}, "ground_state": {"method": "r²SCAN", "program": "our DFT code", "energy_above_hull_meV_per_atom": 63, "magnetic_order": "antiferromagnetic"}, "notes_on_the_results": {"notes": ["The remaining notes are on the crystal's structure and ground state.", "Without a U, the gap in r²SCAN of a compound with moments on an open d shell can be several times too narrow."]}, "run_times": {"this_property": ["Our DFT code, r²SCAN single point with Bader charges (22 atoms, 144 k-points, spin-polarised): 43 s on 16 vCPUs (AMD EPYC)."]}}